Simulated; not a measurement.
{"formula": "SiO2", "space_group": "C2/c", "property": "lattice thermal conductivity", "of": {"temperature_K": 600}, "method": {"name": "the phonons' Boltzmann equation with three-phonon, four-phonon and isotope scattering, and wave-like tunnelling between branches, on forces from r²SCAN", "program": "The DFT code, phono3py 4.13 and FourPhonon 1.3, with our own scripts for the force constants", "known_error": "In our test of r²SCAN near 300 K on 44 crystals that are bonded in three dimensions, it lay typically 13% above single crystals' measured values and 50% above polycrystals', and one in ten was off by a factor of 2."}, "notes": ["The conductivity is a mean over directions, for the perfect lattice as it is at 0 K, whether or not that survives to this temperature.", "The force constants were fitted to the forces in 70 randomly displaced supercells, with Born charges found by perturbation theory with r²SCAN.", "The strongest bonds set the cubic forces' share, which says little of a loosely held atom.", "The carriers' medians are weighted by the heat that each mode carries, and that of the free path needn't be the product of the other two. These medians follow whichever modes still carry the heat, so more scattering can raise them.", "Branches are counted from the lowest at each wavevector.", "The phonons' mesh has 294 wavevectors, and a listed mode's share of the heat is that of all its equivalent wavevectors together. The modes nearest Γ also stand for the longer waves that the mesh misses, so their shares, and those of the lowest frequencies, depend on the mesh. The four-phonon rates are sampled at random, so the lifetime and share of a mode that is scattered mostly that way can be far off.", "Tunnelling between branches is in the conductivity, and is left out of the shares of the heat and of the medians.", "The grains' walls are taken to scatter every phonon. The values by axis within one grain have the bulk crystal's tunnelling.", "An element's sites are numbered in the order in which the structure lists them.", "Wavevectors q are in the reciprocal axes of the conventional cell.", "The remaining notes are on the crystal's structure and ground state.", "The measured crystal that matches it was made under high pressure, and may be only metastable at normal pressure.", "A real form can lie above another if it is made at high pressure or temperature. DFT can also misrank two forms, as r²SCAN puts rutile above anatase, and hcp Co above bcc.", "The gap in r²SCAN is typically 20 to 30% too narrow, by our tests."], "caution": "The crystal's structure or ground state is in some doubt; see the notes after the results.", "structure": {"cell": {"a": 7.148, "b": 12.396, "c": 7.134, "beta": 119.56}, "sites": [["Si", "8f", 0.1822, 0.1415, 0.0725], ["Si", "8f", 0.216, 0.4081, 0.4588], ["O", "4c", 0.25, 0.25, 0], ["O", "4e", 0, 0.3659, 0.25], ["O", "8f", 0.0759, 0.1261, 0.5606], ["O", "8f", 0.209, 0.4617, 0.977], ["O", "8f", 0.2343, 0.3536, 0.6721]], "relaxed_in": "r²SCAN", "starting_structure": "a measured one from the Crystallography Open Database"}, "values": {"conductivity_W_per_m_K": 4.4, "conductivity_by_axis_W_per_m_K": {"a": 4.6, "b": 3.6, "c": 4.6}, "principal_conductivities_W_per_m_K": [3.6, 4.3, 5.3], "isotopically_pure_conductivity_W_per_m_K": 4.4, "conductivity_in_100_nm_grains_W_per_m_K": 3.8, "conductivity_by_axis_within_one_100_nm_grain_W_per_m_K": {"a": 3.9, "b": 3.1, "c": 3.9}, "frequency_below_which_heat_is_carried_in_100_nm_grains_cm-1": {"50%": 128, "90%": 583}, "percent_of_heat_by_the_lowest_three_branches_in_100_nm_grains": 46, "lattice_thermal_diffusivity_mm2_per_s": 1.5, "isochoric_heat_capacity_MJ_per_m3_K": 3.01, "heat_carriers": {"median_free_path_nm": 7.6, "median_speed_km_per_s": 3.6, "median_lifetime_ps": 2.4, "percent_of_heat_capacity_that_carries_half_the_heat": 1.2}, "frequency_below_which_heat_is_carried_cm-1": {"50%": 92, "90%": 489}, "percent_of_heat_by_frequency_cm-1": {"0 to 100": 53, "100 to 200": 18, "200 to 300": 11, "300 to 400": 5, "400 to 500": 3, "500 to 600": 2, "600 to 700": 4, "over 700": 4}, "percent_of_heat_by_branch": {"1": 25, "2": 22, "3": 8, "4": 2, "5": 1, "6": 1, "7 to 72": 40}, "modes_that_carry_the_most_heat": [{"branch": 2, "at": "q = (0, 1/3, 1/7)", "equivalent_wavevectors": 4, "frequency_cm-1": 67, "speed_km_per_s": 5.9, "lifetime_ps": 10, "percent_of_heat": 3.5}, {"branch": 1, "at": "q = (0, 1/3, 0)", "equivalent_wavevectors": 2, "frequency_cm-1": 36, "speed_km_per_s": 3.9, "lifetime_ps": 27, "percent_of_heat": 2.8}, {"branch": 1, "at": "q = (1/7, 1/3, −1/7)", "equivalent_wavevectors": 4, "frequency_cm-1": 48, "speed_km_per_s": 4.0, "lifetime_ps": 14, "percent_of_heat": 2.3}, {"branch": 2, "at": "q = (0, 0, 1/7)", "equivalent_wavevectors": 2, "frequency_cm-1": 36, "speed_km_per_s": 4.6, "lifetime_ps": 22, "percent_of_heat": 2.3}, {"branch": 1, "at": "q = (1/7, 0, 0)", "equivalent_wavevectors": 2, "frequency_cm-1": 33, "speed_km_per_s": 4.2, "lifetime_ps": 26, "percent_of_heat": 2.2}, {"branch": 1, "at": "q = (0, 0, 1/7)", "equivalent_wavevectors": 2, "frequency_cm-1": 33, "speed_km_per_s": 4.4, "lifetime_ps": 22, "percent_of_heat": 2.1}, {"branch": 2, "at": "q = (1/7, 0, 0)", "equivalent_wavevectors": 2, "frequency_cm-1": 33, "speed_km_per_s": 4.1, "lifetime_ps": 25, "percent_of_heat": 2.0}, {"branch": 2, "at": "q = (1/7, 1/3, −1/7)", "equivalent_wavevectors": 4, "frequency_cm-1": 49, "speed_km_per_s": 3.9, "lifetime_ps": 13, "percent_of_heat": 1.9}], "heat_capacity_weighted_anharmonic_linewidth_percent_of_frequency": 2.9, "that_linewidth_without_four_phonon_scattering_percent": 1.8, "cubic_forces_at_classical_thermal_displacements_percent_of_harmonic": 18, "four_phonon_percent_of_heat_carrying_phonons_scattering": 26, "tunnelling_percent_of_conductivity": 23}, "ground_state": {"method": "r²SCAN", "program": "dft", "energy_above_hull_meV_per_atom": 14, "magnetic_order": "none"}, "notes_on_the_results": {"notes": ["The direction of the lowest principal value lies along b.", "The conductivity would be 39% higher without four-phonon scattering, and unchanged in the relaxation-time approximation.", "Our own correction for the longest sound waves, which phono3py's mesh samples poorly, gives 10% of the conductivity.", "Tunnelling isn't calculated again for the mean values without four-phonon scattering, with one isotope of each element and in grains, but is held at 1.0 W/(m K).", "By the fitted force constants, the lowest optical mode at Γ is 80 cm⁻¹, with 78% of its kinetic energy on O (33% on O5 and 23% on O4) and 22% on Si (20% on Si1); and the lowest mode of the waves that double the cell, at q = (1/2, 1/2, 1/2), is 67 cm⁻¹, with 57% of its kinetic energy on O (19% on O5 and 12% on O3) and 43% on Si (23% on Si1 and 20% on Si2).", "A separate calculation of its harmonic spectrum, by frozen waves, found no imaginary mode at its own wavevectors.", "The remaining notes are on the crystal's structure and ground state.", "The crystal lies 14 meV per atom above another structure of this formula, a measured one (COD 9005017) in space group P3_221."]}, "run_times": {"this_property": ["Drawing of randomly displaced supercells: 3 s on 4 vCPUs (Intel Xeon).", "r²SCAN single point, 66 runs: from 7 s (72 atoms, 4 k-points) to 2.1 min (120 atoms, 4 k-points) on 4 vCPUs, summing to 30 min.", "r²SCAN single point, 8 runs: from 6 s (120 atoms, 2 k-points) to 26 s (120 atoms, 4 k-points) on 16 vCPUs, summing to 1.9 min.", "r²SCAN DFPT permittivity and Born charges with their ground state (24 atoms, 40 k-points, further k-points of its own for the field's response): 45 s on 4 vCPUs (Intel Xeon Platinum 8259CL).", "phono3py and FourPhonon, phonon Boltzmann transport with three-phonon scattering and randomly sampled four-phonon processes, after a fit of force constants to given forces (24 atoms, 294 three-phonon q-points): 8.7 min on 16 vCPUs (AMD EPYC).", "Together these used 4.9 vCPU-hours."]}}